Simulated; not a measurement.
{"formula": "MgMo2O4", "space_group": "Fd-3m", "property": "surface energy and band edges", "of": {"face": "(1 0 0)", "termination": "half a plane of Mo2O4, with Mg at 1.16 Å beneath it as cut"}, "method": {"name": "r²SCAN+U (U = 2.7 eV on Mo) on a slab, with HSE06 for the band edges that are marked so", "program": "dft", "known_error": "Magnets with a gap are untested, and on ten faces of other crystals ionisation energies were on average 0.8 eV too low in r²SCAN and 0.4 eV off in HSE06, and up to 1.7 and 1.1 too low. No slab in those tests had a U."}, "notes": ["The slab was started in the crystal's magnetic order, and no other was tried at the face.", "The band edges are the crystal's own, and leave out the face's states in the gap.", "The moments are sizes, for each element's outermost atoms, however deep those lie. Each is within a sphere whose radius is about 0.4 of its atom's shortest bond, so a change in that bond at the face changes the value by that alone.", "The cut leaves half of one plane on each side, and a face that ends in a whole plane can have very different values.", "The cut breaks 26.2 Mo–O (2.14 to 2.15 Å) bonds per nm², for the two new faces together.", "With a U, the d or f electrons at a face may have several states, and no other was sought.", "The slab is bare and stoichiometric. A learned potential (PET-OMat) chose its cut and starting positions, from which r²SCAN+U relaxed it, with its middle held. A reconstruction may have been missed.", "The remaining notes are on the crystal's structure and ground state.", "The gap in r²SCAN+U may be too narrow, but a U on Mo or W can also open a gap in a crystal that is really a metal.", "r²SCAN+U can choose the wrong magnetic order, or give one to a crystal that really has none."], "caution": "Some of these results are doubtful; see the notes after them.", "structure": {"origin_choice": 2, "cell": {"a": 8.783}, "sites": [["Mg", "8a", 0.125, 0.125, 0.125], ["Mo", "16d", 0.5, 0.5, 0.5], ["O", "32e", 0.2558, 0.2558, 0.2558]], "relaxed_in": "r²SCAN+U (U = 2.7 eV on Mo)", "starting_structure": "a calculated one from the Materials Project", "slab": {"atoms": 84, "thickness_A": 26.6, "surface_cell": {"a": 6.18, "b": 6.18, "gamma": 90.0}}}, "values": {"surface_energy_J_per_m2": 2.19, "ionisation_energy_eV": 5.77, "electron_affinity_eV": 2.57, "ionisation_energy_hse06_eV": 5.68, "electron_affinity_hse06_eV": 2.97, "gap_at_face_eV": 1.61, "filled_surface_states_above_valence_top_eV": 0.49, "empty_surface_states_below_conduction_bottom_eV": 1.1, "tensile_surface_stress_averaged_over_directions_N_per_m": 0.4, "outer_atoms_move_out_from_slab_middle_A": {"Mo": -0.42, "O": -0.04}, "moment_within_spheres_of_topmost_atoms_μB": {"Mo": 0.66}, "their_moment_within_spheres_in_the_crystal_μB": {"Mo": 1.75}}, "ground_state": {"method": "r²SCAN+U", "program": "dft", "energy_above_hull_meV_per_atom": 0, "magnetic_order": "antiferromagnetic"}, "notes_on_the_results": {"notes": ["Another cut of this face, which the learned potential puts about as low or lower, wasn't calculated to the end or failed a check.", "The remaining notes are on the crystal's structure and ground state.", "In its magnetic order, a distortion strains the crystal by up to 1.0% and shifts atoms by up to 0.04 Å, which is averaged out in the structure that is given.", "A U works against bonds between atoms of Mo or W, and favours moments in their place: in our tests with r²SCAN, it removed the pairs of MoO₂'s measured structure, and took the real La₂Mo₂O₇ from 9 to 67 meV per atom above the hull. Here such atoms have moments and lie near enough to bond, so those moments, the structure and any gap may be false, and the crystal may seem more stable than it is."]}, "run_times": {"this_property": ["The learned potential PET-OMat, first guess at the structure, which DFT may not use (28 atoms): 9 s on 4 vCPUs (Intel Xeon).", "The learned potential PET-OMat, screening and relaxations of candidate slabs, 5 runs: from 11 s (at most 96 atoms) to 7.7 min (at most 200 atoms, 3 faces) on 16 vCPUs, summing to 18 min.", "r²SCAN+U single point, 18 runs (spin-polarised): from 23 s (56 atoms, 4 k-points, cell with vacuum) to 9.6 min (168 atoms, 9 k-points, cell with vacuum) on 16 vCPUs, summing to 55 min.", "r²SCAN+U single point, 4 runs (28 atoms, spin-polarised): from 25 s (48 k-points) to 50 s (105 k-points) on 4 vCPUs (AMD EPYC), summing to 2.6 min.", "r²SCAN+U single point, 5 runs (spin-polarised, cell with vacuum): from 7.7 min (84 atoms, 45 k-points) to 29 min (168 atoms, 25 k-points) on 32 vCPUs, summing to 73 min.", "r²SCAN+U relaxation in a fixed cell (84 atoms, 6 k-points, spin-polarised, cell with vacuum, 12 steps): 19 s on one H100 GPU.", "r²SCAN+U relaxation in a fixed cell, 7 runs (spin-polarised, cell with vacuum): from 2.0 min (56 atoms, 9 k-points, 10 steps) to 19 min (84 atoms, 24 k-points, 2 steps) on 16 vCPUs, summing to 55 min.", "r²SCAN+U relaxation in a fixed cell (112 atoms, 24 k-points, spin-polarised, cell with vacuum, 7 steps): 9.9 min on 32 vCPUs (AMD EPYC).", "HSE06 single point with band energies (28 atoms, 3×3×3 k-mesh, bands at 3 k-points, spin-polarised): 2.2 min on 16 vCPUs (Intel Xeon 6975P-C).", "PBEsol+U single point (28 atoms, 8 k-points, spin-polarised): 4 s on 4 vCPUs (AMD EPYC 9R45).", "HSE06 single point, 2 runs (spin-polarised): 87 s (28 atoms, 3×3×3 k-mesh) and 31 min (56 atoms, 4 k-points, cell with vacuum) on 16 vCPUs.", "HSE06 single point, 2 runs (spin-polarised, cell with vacuum): 91 min (84 atoms, 6 k-points) and 2.6 h (112 atoms, 4 k-points) on 32 vCPUs (AMD EPYC).", "r²SCAN+U single point with band energies, 2 runs (28 atoms, bands at 1 k-point, spin-polarised): 17 s (3×3×3 k-mesh) and 20 s (32 k-points) on 4 vCPUs (AMD EPYC).", "r²SCAN+U single point with band energies, 3 runs (spin-polarised, cell with vacuum): from 5.2 min (84 atoms, 16 k-points, bands at 20 k-points) to 17 min (168 atoms, 9 k-points, bands at 14 k-points) on 16 vCPUs (AMD EPYC), summing to 32 min.", "HSE06 single point, unfinished (84 atoms, 8 k-points, spin-polarised, cell with vacuum): 8.3 h on 32 vCPUs (AMD EPYC).", "Together these used 494 vCPU-hours and 19 s of an H100.", "These runs were for 6 cuts of its faces together."]}}